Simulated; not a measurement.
{"what": "Decomposition of Rh(MeCp)(chd) in the gas", "formula": "RhC12H15", "abbreviations": {"MeCpH": "1-methylcyclopentadiene, C6H8", "MeCp": "methylcyclopentadienyl, C6H7", "chd": "1,3-cyclohexadiene, C6H8"}, "about": "The first step by which one uncharged molecule falls into two, in the gas, which competes with atomic layer deposition. Routes of several steps, chains of radicals, reactions between molecules and those on surfaces weren't searched, and any of them can be far faster. The molecule is a precursor, a co-reactant or a possible by-product of a cycle that deposits a conductor, and may never have been made. Formulas show which atoms are joined, and no multiple bonds.", "method": {"program": "The DFT code, in Gaussian basis sets, with all electrons and scalar relativity (X2C), but for the values that are marked as in plane waves.", "search": "The learned potential OrbMol-v2 searched each species' shapes, conformers and spins. It also ranked the breaking of every bond outside a ring, and the usual eliminations, in which an atom or group moves through a ring of up to six to another that then leaves. It sought the saddles of up to six with low products. DFT followed the loss of each ligand from a metal, and what the potential found likeliest of the rest. Retro-ene steps, those that break two bonds of a ring, and most within one alkyl group weren't searched.", "structures": "The lowest few forms of each low spin, and the saddles, were relaxed in PBE0-D3(BJ), which also gave the harmonic vibrations. That used x2c-TZVPPall on C and H, and the energies' basis on other atoms.", "energies": "Single points on those structures, each with a search for lower electronic states, in x2c-TZVPPall (quadruple zeta from K on) with added diffuse functions, and with no counterpoise correction. Open shells are unrestricted, and so is a singlet where that lowers it. Each species has the spin that is lowest in ωB97M-V, which is the main method, and a saddle has the molecule's. ωB97M(2) is a double hybrid, which can fail badly for a partly filled d shell.", "CCSD(T)": "On restricted Hartree–Fock orbitals, in x2c-TZVPPall, plus MP2's change on going to x2c-QZVPPall with added diffuse functions. Hf to Hg instead have cc-pwCVTZ-PP and cc-pwCVQZ-PP, with core potentials. The valence is correlated, with any shells just under it. It isn't extrapolated to a complete basis.", "plane_waves": "Four functionals that are used on metals' surfaces are shown for comparison, and enter no rate. They are PAW single points on the same structures and spins, with 10 Å or more between periodic images, and cutoffs centred on 510 or 570 eV. RPBE has no dispersion, and optB88-vdW is close kin to rev-vdW-DF2, so their agreement shows little.", "thermal_terms": "An ideal gas of rigid rotors with unscaled harmonic vibrations, in one conformer. The entropy of modes under about 100 cm⁻¹ is damped by Grimme's formula. All the methods share these terms, and the spin–orbit shift.", "charges_and_bond_orders": "Intrinsic charges come from the DFT code's own form of intrinsic atomic orbitals, and bond orders are Wiberg–Mayer indices in similar orbitals.", "rates": "A channel with a saddle has transition-state theory's rate, with no tunnelling. One without is a rough ceiling, as no path was calculated: the equilibrium constant, times the rate at which its products would rejoin at every collision of hard spheres 5 Å across. That ceiling and kT/h cap every channel. A barrier to rejoining, a change of spin or the need to line up can make the real rate lower by powers of ten. Each is then slowed to 100 Pa of N2 by Lindemann and Hinshelwood's formula, with strong collisions and harmonic states. They're forward rates alone, and an error of 10 kJ/mol changes one 8-fold at 300 °C. The shared entropies' error can be tenfold too, and isn't in the spread."}, "check_against_measurements": "On 25 measured binding enthalpies of neutral ligands (mostly CO on transition metals, and amines and ethers on group 13), ωB97M-V is off by a mean of 13 kJ/mol (12%), and misses the marks that were set beforehand. On 36 measured main-group bond enthalpies (nearly all to H, halogens or alkyls, and none of them to Ga or In), ωB97M-V is off by a mean of 10 kJ/mol (3.1%), and passes the marks that were set beforehand. A check on 9 measured activation energies (of β-hydride elimination from alkyls of B, Al and Ga, and of the decay of SiH4, Si2H6 and GeH4) missed its marks, as only 5 gave a saddle in PBE0. With ωB97M-V added for such saddles, 9 of the same cases give one, and ωB97M-V is off by a mean of 10 kJ/mol (6.3%), and most on Si2H6, whose saddle lies under its products. Its changes between like molecules are 83% off, and too few are clear for a verdict. On 30 measured transition metals' bond enthalpies (nearly all to F, Cl or methyl, and none of them to Zr or Hf), ωB97M-V is off by a mean of 18 kJ/mol (4.8%), and passes the marks that were set beforehand. Those had too few cases like this molecule's fastest channel to check it. Against 5 measured rates of silanes' and aluminium alkyls' eliminations at high pressure, the rates were off by a mean factor of 18.1 in ωB97M-V, 19.8 in PBE0-D3(BJ) and 86.0 in r²SCAN-D4. As free-energy barriers, in ωB97M-V, 8 differences between them of over 0.2 eV (0.68 on average) were 29% off, and 100% had the right sign. So ωB97M-V missed our pass mark (tenfold, with differences under 50% off and 85% right in sign). No transition metal's rate was checked, nor the slowing at low pressure.", "searched": {"starts_of_the_molecule": 42, "channels_ranked_by_the_learned_potential": 21, "saddles_sought": 2, "saddles_that_it_found": 2}, "doubts": ["A cyclic diene can pass its hydrogens to the metal and on to another ligand, or lose them as H2, in several steps, which the total lacks.", "Some of these results are doubtful; see the notes after them."], "channels": [{"reaction": "Rh(MeCp)(chd) → Rh(MeCp) + chd", "how": "a ligand leaves the metal", "products_less_the_molecule": {"enthalpy_at_298_K_kJ_per_mol": {"ωB97M-V": 311.8, "PBE0-D3(BJ)": 332.0, "r²SCAN-D4": 354.2, "ωB97M(2)": 377.6, "CCSD(T)": 363.9}, "agreement": "They agree on its sign, and span 66 kJ/mol, or 21% of ωB97M-V's.", "the_same_in_plane_waves": {"rev-vdW-DF2": 357.3, "r²SCAN+rVV10": 362.1, "optB88-vdW": 342.6, "RPBE": 283.0}, "spin–orbit_shift_within_those_kJ_per_mol (self-consistent two-component PBE0's)": -0.9, "PBE0-D3(BJ)_entropy_at_298_K_and_1_bar_J_per_mol_K": 212}, "spin": "Reaching the products' lowest spins needs a change of spin, whose crossing wasn't calculated.", "ceiling_on_the_forward_rate_at_300_°C": {"log10_per_s_in_100_Pa_of_N2": {"ωB97M-V": -7.5, "PBE0-D3(BJ)": -9.3, "r²SCAN-D4": -11.3, "ωB97M(2)": -13.5, "CCSD(T)": -12.2}, "in_ωB97M-V": {"at_high_pressure": {"log10_per_s": -7.5, "Arrhenius_energy_kJ_per_mol": 312, "log10_of_the_prefactor_per_s": 20.9}, "log10_of_the_share_of_10_Pa_of_this_reactant_that_this_step_alone_would_split_at_equilibrium": -6.6}}}, {"reaction": "Rh(MeCp)(chd) → Rh(cyclo[CH2CHCHCHCHCH])(MeCp) + H", "how": "a covalent bond breaks", "products_less_the_molecule": {"enthalpy_at_298_K_kJ_per_mol": {"ωB97M-V": 341.1, "PBE0-D3(BJ)": 335.3, "r²SCAN-D4": 330.2, "ωB97M(2)": 354.8, "CCSD(T)": 352.8}, "agreement": "They agree on its sign, and span 25 kJ/mol, or 7% of ωB97M-V's.", "the_same_in_plane_waves": {"rev-vdW-DF2": 339.9, "r²SCAN+rVV10": 331.7, "optB88-vdW": 332.7, "RPBE": 315.0}, "spin–orbit_shift_within_those_kJ_per_mol (self-consistent two-component PBE0's)": -0.2, "PBE0-D3(BJ)_entropy_at_298_K_and_1_bar_J_per_mol_K": 130}, "ceiling_on_the_forward_rate_at_300_°C": {"log10_per_s_in_100_Pa_of_N2": {"ωB97M-V": -13.6, "PBE0-D3(BJ)": -13.1, "r²SCAN-D4": -12.7, "ωB97M(2)": -14.9, "CCSD(T)": -14.7}, "in_ωB97M-V": {"at_high_pressure": {"log10_per_s": -13.6, "Arrhenius_energy_kJ_per_mol": 343, "log10_of_the_prefactor_per_s": 17.6}, "log10_of_the_share_of_10_Pa_of_this_reactant_that_this_step_alone_would_split_at_equilibrium": -10.1}}}, {"reaction": "Rh(MeCp)(chd) → Rh(cyclo[CH2CHCHCHCHCH]) + MeCpH", "how": "H moves from C to C through a ring of 5 atoms, and the bond between that C and Rh breaks", "products_less_the_molecule": {"enthalpy_at_298_K_kJ_per_mol": {"ωB97M-V": 344.6, "PBE0-D3(BJ)": 350.8, "r²SCAN-D4": 357.9, "ωB97M(2)": 388.9, "CCSD(T)": 367.3}, "agreement": "They agree on its sign, and span 44 kJ/mol, or 13% of ωB97M-V's.", "the_same_in_plane_waves": {"rev-vdW-DF2": 339.8, "r²SCAN+rVV10": 366.8, "optB88-vdW": 326.7, "RPBE": 269.5}, "PBE0-D3(BJ)_entropy_at_298_K_and_1_bar_J_per_mol_K": 202}, "saddle": {"notes": "It's the lowest of 16 tries with the learned potential, refined in PBE0-D3(BJ). It was followed downhill to both sides in PBE0-D3(BJ). In ωB97M-V's enthalpy it lies below the separate products.", "over_the_molecule": {"enthalpy_at_298_K_kJ_per_mol": {"ωB97M-V": 310.0, "PBE0-D3(BJ)": 279.9, "r²SCAN-D4": 261.2, "ωB97M(2)": 308.6, "CCSD(T)": 300.9}, "agreement": "They agree on its sign, and span 49 kJ/mol, or 16% of ωB97M-V's.", "the_same_in_plane_waves": {"rev-vdW-DF2": 243.3, "r²SCAN+rVV10": 263.6, "optB88-vdW": 239.1, "RPBE": 251.1}, "PBE0-D3(BJ)_entropy_at_298_K_and_1_bar_J_per_mol_K": 1}, "in_PBE0-D3(BJ)": {"imaginary_wavenumber_cm⁻¹": 1507, "breaking": [{"bond": "C–H", "length_Å": 1.376, "PBE0_order": 0.45}, {"bond": "Rh–C", "length_Å": 2.825, "PBE0_order": 0.06}], "forming": [{"bond": "C–H", "length_Å": 1.4, "PBE0_order": 0.42}], "atoms_Å": "Rh 0.000 0.000 0.000; C -3.609 -0.497 1.860; H -4.064 -1.200 2.563; H -3.978 0.503 2.089; H -3.975 -0.770 0.864; C -2.127 -0.563 1.916; C -1.252 0.527 2.002; H -1.565 1.554 2.139; C 0.104 0.056 2.098; H 0.961 0.627 2.430; C 0.057 -1.317 1.785; H 0.889 -1.999 1.876; C -1.369 -1.752 1.742; H -1.688 -2.705 2.162; C 0.466 -0.461 -1.956; H 1.226 0.153 -2.423; C -0.903 -0.086 -1.971; H -1.214 0.834 -2.453; C -1.885 -0.967 -1.452; H -2.912 -0.614 -1.444; C -1.618 -2.260 -0.956; H -1.647 -2.061 0.405; H -2.418 -2.994 -1.046; C -0.198 -2.751 -1.123; H -0.100 -3.330 -2.053; H 0.066 -3.433 -0.311; C 0.773 -1.593 -1.171; H 1.821 -1.845 -1.049"}}, "forward_rate_at_300_°C": {"log10_per_s_in_100_Pa_of_N2": {"ωB97M-V": -15.1, "PBE0-D3(BJ)": -12.4, "r²SCAN-D4": -12.2, "ωB97M(2)": -15.0, "CCSD(T)": -14.3}, "in_ωB97M-V": {"at_high_pressure": {"log10_per_s": -15.1, "Arrhenius_energy_kJ_per_mol": 315, "log10_of_the_prefactor_per_s": 13.6}, "log10_of_the_share_of_10_Pa_of_this_reactant_that_this_step_alone_would_split_at_equilibrium": -8.3}}}, {"reaction": "Rh(MeCp)(chd) → Rh(cyclo[CH2CHCHCHCHCH]) + cyclo[C(CH3)CHCH2CHCH]", "how": "H moves from C to C through a ring of 5 atoms, and the bond between that C and Rh breaks", "products_less_the_molecule": {"enthalpy_at_298_K_kJ_per_mol": {"ωB97M-V": 343.4, "PBE0-D3(BJ)": 349.8, "r²SCAN-D4": 357.0, "ωB97M(2)": 387.7, "CCSD(T)": 366.2}, "agreement": "They agree on its sign, and span 44 kJ/mol, or 13% of ωB97M-V's.", "the_same_in_plane_waves": {"rev-vdW-DF2": 338.9, "r²SCAN+rVV10": 365.9, "optB88-vdW": 325.9, "RPBE": 268.4}, "PBE0-D3(BJ)_entropy_at_298_K_and_1_bar_J_per_mol_K": 202}, "saddle": {"notes": "It's the lowest of 16 tries with the learned potential, refined in PBE0-D3(BJ). It was followed downhill to both sides in PBE0-D3(BJ). In ωB97M-V's enthalpy it lies below the separate products.", "over_the_molecule": {"enthalpy_at_298_K_kJ_per_mol": {"ωB97M-V": 320.1, "PBE0-D3(BJ)": 288.5, "r²SCAN-D4": 268.5, "ωB97M(2)": 317.4, "CCSD(T)": 308.8}, "agreement": "They agree on its sign, and span 52 kJ/mol, or 16% of ωB97M-V's.", "the_same_in_plane_waves": {"rev-vdW-DF2": 250.9, "r²SCAN+rVV10": 271.0, "optB88-vdW": 246.4, "RPBE": 256.2}, "PBE0-D3(BJ)_entropy_at_298_K_and_1_bar_J_per_mol_K": 2}, "in_PBE0-D3(BJ)": {"imaginary_wavenumber_cm⁻¹": 1496, "breaking": [{"bond": "C–H", "length_Å": 1.362, "PBE0_order": 0.45}, {"bond": "Rh–C", "length_Å": 2.813, "PBE0_order": 0.06}], "forming": [{"bond": "C–H", "length_Å": 1.408, "PBE0_order": 0.42}], "atoms_Å": "Rh 0.000 0.000 0.000; C 1.834 0.597 2.829; H 1.713 0.841 3.889; H 2.763 0.037 2.721; H 1.944 1.540 2.292; C 0.664 -0.189 2.332; C 0.544 -1.585 2.357; H 1.335 -2.255 2.667; C -0.718 -1.988 1.856; H -1.255 -2.843 2.260; C -1.414 -0.705 1.537; H -2.467 -0.636 1.309; C -0.615 0.372 1.979; H -0.914 1.403 2.111; C 1.063 -0.968 -1.644; H 2.045 -0.598 -1.916; C -0.100 -0.257 -2.043; H -0.037 0.649 -2.634; C -1.315 -0.728 -1.498; H -2.211 -0.151 -1.703; C -1.513 -2.213 -1.301; H -2.377 -2.399 -0.659; H -1.752 -2.666 -2.274; C -0.276 -2.857 -0.716; H -0.262 -3.944 -0.659; H -0.433 -2.572 0.607; C 0.949 -2.221 -0.998; H 1.867 -2.703 -0.677"}}, "forward_rate_at_300_°C": {"log10_per_s_in_100_Pa_of_N2": {"ωB97M-V": -16.0, "PBE0-D3(BJ)": -13.1, "r²SCAN-D4": -12.1, "ωB97M(2)": -15.7, "CCSD(T)": -15.0}, "in_ωB97M-V": {"at_high_pressure": {"log10_per_s": -16.0, "Arrhenius_energy_kJ_per_mol": 325, "log10_of_the_prefactor_per_s": 13.6}, "log10_of_the_share_of_10_Pa_of_this_reactant_that_this_step_alone_would_split_at_equilibrium": -8.3}}}, {"reaction": "Rh(MeCp)(chd) → Rh(chd) + MeCp", "how": "a ligand leaves the metal", "products_less_the_molecule": {"enthalpy_at_298_K_kJ_per_mol": {"ωB97M-V": 429.2, "PBE0-D3(BJ)": 432.2, "r²SCAN-D4": 436.6, "ωB97M(2)": 486.3, "CCSD(T)": 471.4}, "agreement": "They agree on its sign, and span 57 kJ/mol, or 13% of ωB97M-V's.", "the_same_in_plane_waves": {"rev-vdW-DF2": 437.8, "r²SCAN+rVV10": 444.0, "optB88-vdW": 423.1, "RPBE": 363.2}, "spin–orbit_shift_within_those_kJ_per_mol (self-consistent two-component PBE0's)": -0.5, "PBE0-D3(BJ)_entropy_at_298_K_and_1_bar_J_per_mol_K": 222}, "ceiling_on_the_forward_rate_at_300_°C": {"log10_per_s_in_100_Pa_of_N2": {"ωB97M-V": -17.8, "PBE0-D3(BJ)": -18.0, "r²SCAN-D4": -18.4, "ωB97M(2)": -23.0, "CCSD(T)": -21.6}, "in_ωB97M-V": {"at_high_pressure": {"log10_per_s": -17.8, "Arrhenius_energy_kJ_per_mol": 427, "log10_of_the_prefactor_per_s": 21.2}, "log10_of_the_share_of_10_Pa_of_this_reactant_that_this_step_alone_would_split_at_equilibrium": -11.7}}}], "these_channels_together": {"conditions": "10 Pa of the vapour in 100 Pa of N2. In ωB97M-V at 300 °C the fastest is Rh(MeCp)(chd) → Rh(MeCp) + chd, which has only a ceiling. It's for single molecules, with no oligomer counted.", "fastest_of_them_at_300_°C": "the same in every method", "log10_of_the_ceiling_on_the_forward_rate_per_s": {"100 °C": {"ωB97M-V": -22.7, "PBE0-D3(BJ)": -25.6, "r²SCAN-D4": -28.4, "ωB97M(2)": -31.8, "CCSD(T)": -29.9}, "200 °C": {"ωB97M-V": -13.5, "PBE0-D3(BJ)": -15.7, "r²SCAN-D4": -18.0, "ωB97M(2)": -20.7, "CCSD(T)": -19.2}, "300 °C": {"ωB97M-V": -7.5, "PBE0-D3(BJ)": -9.3, "r²SCAN-D4": -11.2, "ωB97M(2)": -13.4, "CCSD(T)": -12.2}, "400 °C": {"ωB97M-V": -3.3, "PBE0-D3(BJ)": -4.8, "r²SCAN-D4": -6.4, "ωB97M(2)": -8.4, "CCSD(T)": -7.3}}, "spread_across_methods_in_powers_of_ten": {"100 °C": 9.0, "200 °C": 7.2, "300 °C": 6.0, "400 °C": 5.1}, "°C_at_which_the_ceiling_on_the_forward_rate_reaches_0.01_per_s": {"ωB97M-V": 435, "PBE0-D3(BJ)": 485, "r²SCAN-D4": 535, "ωB97M(2)": 590, "CCSD(T)": 555}, "°C_at_which_Rh(MeCp)(chd) → Rh(MeCp) + chd_alone_would_split_1%_of_10_Pa_of_its_reactant_at_equilibrium": {"ωB97M-V": 570, "PBE0-D3(BJ)": 625, "r²SCAN-D4": 685, "ωB97M(2)": 750, "CCSD(T)": 710}}, "species": [{"species": "Rh(MeCp)(chd)", "spin_in_ωB97M-V": "singlet", "spins_relaxed_in_DFT": ["singlet"], "in_PBE0-D3(BJ)": {"ligands": [{"ligand": "MeCp", "count": 1, "distances_Å": {"Rh–C": [2.191, 2.192, 2.205, 2.262, 2.264]}, "summed_bond_order": 1.17, "intrinsic_charge_e": -0.37}, {"ligand": "chd", "count": 1, "distances_Å": {"Rh–C": [2.088, 2.09, 2.12, 2.123]}, "summed_bond_order": 1.84, "intrinsic_charge_e": -0.32}], "centre's_charge_e": {"intrinsic": 0.69, "Bader": 0.47}, "dipole_moment_D": 0.49, "highest_filled_level_eV": -5.53, "orbital_gap_eV": 5.29, "zero_point_energy_kJ_per_mol": 622.9, "entropy_at_298_K_J_per_mol_K": 451, "atoms_Å": "Rh 0.000 0.000 0.000; C -2.523 1.437 1.566; H -2.917 1.689 2.555; H -2.440 2.362 0.995; H -3.252 0.796 1.069; C -1.203 0.756 1.685; C 0.067 1.399 1.777; H 0.232 2.463 1.708; C 1.060 0.409 1.959; H 2.121 0.578 2.050; C 0.411 -0.856 1.975; H 0.896 -1.812 2.099; C -0.991 -0.646 1.844; H -1.759 -1.402 1.869; C 1.147 -0.177 -1.738; H 2.204 0.055 -1.728; C 0.159 0.834 -1.908; H 0.424 1.876 -2.034; C -1.177 0.371 -1.723; H -1.941 1.139 -1.628; C -1.642 -0.923 -2.345; H -2.580 -1.224 -1.875; H -1.868 -0.764 -3.407; C -0.580 -2.008 -2.165; H -0.256 -2.408 -3.134; H -0.987 -2.854 -1.607; C 0.610 -1.458 -1.418; H 1.324 -2.202 -1.074"}}, {"species": "Rh(MeCp)", "spin_in_ωB97M-V": "triplet", "spins_relaxed_in_DFT": ["singlet", "triplet", "quintet"], "other_low_spins'_electronic_energies_over_it_kJ_per_mol": {"broken-symmetry singlet": {"ωB97M-V": 23.8, "PBE0-D3(BJ)": 25.0, "r²SCAN-D4": 22.3, "ωB97M(2)": 21.9}}, "in_PBE0-D3(BJ)": {"ligands": [{"ligand": "MeCp", "count": 1, "distances_Å": {"Rh–C": [2.225, 2.225, 2.23, 2.23, 2.235]}, "summed_bond_order": 1.58, "intrinsic_charge_e": -0.47}], "centre's_charge_e": {"intrinsic": 0.47, "Bader": 0.29}, "atoms_Å": "Rh 0.000 0.000 0.000; C -1.768 1.342 -2.524; H -2.342 0.432 -2.704; H -2.353 1.988 -1.869; H -1.659 1.858 -3.484; C -0.434 1.034 -1.934; C 0.358 -0.124 -2.192; H 0.065 -0.956 -2.816; C 1.615 0.029 -1.537; H 2.437 -0.669 -1.569; C 1.606 1.282 -0.865; H 2.420 1.704 -0.296; C 0.344 1.899 -1.107; H 0.038 2.875 -0.760"}}, {"species": "chd", "spin_in_ωB97M-V": "singlet", "in_PBE0-D3(BJ)": {"bond_lengths_Å": {"C–H": [1.08, 1.09, 1.1], "C–C": [1.33, 1.46, 1.5, 1.52]}, "atoms_Å": "C 0.000 0.000 0.000; H 0.050 1.006 0.400; C -1.059 -0.330 -0.946; H -1.884 0.361 -1.071; C -0.996 -1.452 -1.667; H -1.762 -1.681 -2.400; C 0.181 -2.370 -1.533; H -0.088 -3.392 -1.805; H 0.949 -2.053 -2.254; C 0.758 -2.335 -0.123; H 0.102 -2.897 0.558; H 1.725 -2.841 -0.098; C 0.875 -0.931 0.388; H 1.640 -0.699 1.121"}}, {"species": "Rh(chd)", "spin_in_ωB97M-V": "doublet", "spins_relaxed_in_DFT": ["doublet"], "in_PBE0-D3(BJ)": {"ligands": [{"ligand": "chd", "count": 1, "distances_Å": {"Rh–C": [2.072, 2.079, 2.202, 2.205]}, "summed_bond_order": 1.89, "intrinsic_charge_e": -0.29}], "centre's_charge_e": {"intrinsic": 0.29, "Bader": 0.18}, "atoms_Å": "Rh 0.000 0.000 0.000; C 1.359 1.511 0.406; H 1.713 1.625 1.424; C 0.088 2.077 0.006; H -0.519 2.618 0.722; C -0.378 1.759 -1.274; H -1.389 2.061 -1.530; C 0.560 1.544 -2.435; H 0.083 0.874 -3.155; H 0.695 2.496 -2.964; C 1.931 0.984 -2.008; H 2.153 0.067 -2.559; H 2.723 1.692 -2.281; C 2.019 0.703 -0.529; H 2.905 0.171 -0.197"}}, {"species": "MeCp", "spin_in_ωB97M-V": "doublet", "in_PBE0-D3(BJ)": {"bond_lengths_Å": {"C–H": [1.08, 1.09], "C–C": [1.35, 1.38, 1.41, 1.45, 1.46, 1.48]}, "atoms_Å": "C 0.000 0.000 0.000; H 0.446 0.921 -0.373; H -1.075 0.029 -0.204; H 0.399 -0.838 -0.580; C 0.255 -0.192 1.443; C 0.974 0.672 2.300; H 1.438 1.600 2.006; C 0.967 0.113 3.557; H 1.430 0.522 4.445; C 0.223 -1.146 3.503; H 0.053 -1.803 4.343; C -0.203 -1.323 2.229; H -0.781 -2.150 1.843"}}, {"species": "Rh(cyclo[CH2CHCHCHCHCH])(MeCp)", "spin_in_ωB97M-V": "doublet", "spins_relaxed_in_DFT": ["doublet"], "in_PBE0-D3(BJ)": {"ligands": [{"ligand": "MeCp", "count": 1, "distances_Å": {"Rh–C": [2.203, 2.22, 2.235, 2.263, 2.284]}, "summed_bond_order": 1.21, "intrinsic_charge_e": -0.37}, {"ligand": "cyclo[CH2CHCHCHCHCH]", "count": 1, "distances_Å": {"Rh–C": [2.094, 2.129, 2.143]}, "summed_bond_order": 1.27, "intrinsic_charge_e": -0.29}], "centre's_charge_e": {"intrinsic": 0.65, "Bader": 0.46}, "atoms_Å": "Rh 0.000 0.000 0.000; C 1.864 -2.159 1.678; H 1.018 -2.584 2.221; H 2.749 -2.257 2.313; H 2.028 -2.758 0.783; C 1.619 -0.731 1.331; C 2.191 -0.025 0.226; H 2.853 -0.449 -0.514; C 1.772 1.328 0.304; H 2.027 2.114 -0.389; C 0.939 1.463 1.449; H 0.461 2.373 1.777; C 0.876 0.207 2.100; H 0.325 -0.018 3.000; C -1.999 0.421 -0.600; H -2.613 1.125 -0.056; C -1.446 0.792 -1.883; H -1.467 1.843 -2.147; C -0.945 -0.109 -2.769; H -0.578 0.228 -3.731; C -0.839 -1.554 -2.403; H -1.609 -2.151 -2.920; H 0.121 -1.950 -2.746; C -0.936 -1.703 -0.904; H -0.691 -2.683 -0.507; C -1.871 -0.924 -0.174; H -2.347 -1.271 0.734"}}, {"species": "H", "spin_in_ωB97M-V": "doublet"}, {"species": "Rh(cyclo[CH2CHCHCHCHCH])", "spin_in_ωB97M-V": "singlet", "spins_relaxed_in_DFT": ["singlet", "triplet"], "other_low_spins'_electronic_energies_over_it_kJ_per_mol": {"triplet": {"ωB97M-V": 17.7, "PBE0-D3(BJ)": 15.9, "r²SCAN-D4": 15.0, "ωB97M(2)": 26.4}}, "in_PBE0-D3(BJ)": {"ligands": [{"ligand": "cyclo[CH2CHCHCHCHCH]", "count": 1, "distances_Å": {"Rh–C": [1.992, 2.053, 2.058]}, "summed_bond_order": 1.92, "intrinsic_charge_e": -0.14}], "centre's_charge_e": {"intrinsic": 0.14, "Bader": 0.12}, "atoms_Å": "Rh 0.000 0.000 0.000; C -0.430 2.009 0.108; H -0.073 2.623 -0.714; C -1.590 1.196 -0.108; H -2.184 1.211 -1.014; C -1.782 0.288 0.979; H -2.520 -0.500 0.844; C -1.596 0.742 2.405; H -1.196 -0.087 3.002; H -2.576 0.965 2.857; C -0.704 1.928 2.537; H -0.521 2.325 3.529; C -0.131 2.481 1.464; H 0.558 3.312 1.577"}}, {"species": "cyclo[C(CH3)CHCH2CHCH]", "spin_in_ωB97M-V": "singlet", "in_PBE0-D3(BJ)": {"bond_lengths_Å": {"C–H": [1.08, 1.09, 1.1], "C–C": [1.34, 1.47, 1.49]}, "atoms_Å": "C 0.000 0.000 0.000; H -0.160 -0.681 -0.841; H -0.927 0.545 0.177; H 0.763 0.718 -0.315; C 0.433 -0.742 1.215; C 1.644 -1.565 1.279; H 2.327 -1.705 0.451; C 1.762 -2.102 2.502; H 2.552 -2.753 2.850; C 0.610 -1.657 3.341; H 0.944 -1.113 4.233; H 0.024 -2.508 3.710; C -0.174 -0.792 2.413; H -1.092 -0.288 2.683"}}, {"species": "MeCpH", "spin_in_ωB97M-V": "singlet", "in_PBE0-D3(BJ)": {"bond_lengths_Å": {"C–H": [1.08, 1.09, 1.1], "C–C": [1.34, 1.46, 1.49, 1.5]}, "atoms_Å": "C 0.000 0.000 0.000; H 0.407 -0.996 0.198; H -0.278 0.047 -1.053; H -0.915 0.088 0.594; C 0.977 1.064 0.345; C 1.505 2.003 -0.460; H 1.287 2.122 -1.514; C 2.424 2.844 0.300; H 2.981 3.674 -0.113; C 2.461 2.423 1.573; H 3.047 2.842 2.378; C 1.544 1.253 1.719; H 0.756 1.437 2.459; H 2.074 0.356 2.063"}}], "relaxed_again_in_plane_waves": {"method": "From the same search, relaxed in rev-vdW-DF2 with the spin held, and with vibrations by finite differences. Its entropy is harmonic, at 1 bar, with softer modes raised to 50 cm⁻¹.", "species": [{"species": "Rh(MeCp)(chd)", "in_rev-vdW-DF2": {"spin": "singlet", "entropy_at_298_K_J_per_mol_K": 458, "wavenumbers_cm⁻¹_(imaginary_as_negative)": "26 92 102 120 154 207 241 300 312 354 363 386 403 448 513 556 578 599 617 621 754 774 784 804 816 824 829 842 864 866 881 903 914 959 978 996 1008 1012 1018 1029 1038 1049 1096 1123 1164 1215 1219 1224 1246 1297 1312 1328 1355 1368 1385 1388 1407 1412 1437 1437 1445 1449 1459 2887 2901 2935 2950 2970 2993 3021 3022 3030 3073 3086 3128 3133 3142 3152"}}]}, "notes_on_the_results": {"doubts": ["The fastest channel, Rh(MeCp)(chd) → Rh(MeCp) + chd, needs a change of spin, so its real rate may be lower by many powers of ten.", "ωB97M-V's energy of Rh(MeCp)(chd) → Rh(MeCp) + chd is 52 kJ/mol below CCSD(T)'s 373 (both electronic), so the main value is unsure.", "ωB97M-V's energy of Rh(MeCp)(chd) → Rh(chd) + MeCp is 42 kJ/mol below CCSD(T)'s 486 (both electronic), so the main value is unsure.", "The energy of Rh(MeCp)(chd) → Rh(chd) + MeCp by ωB97M(2) lies 50 kJ/mol outside the other functionals' 444 to 452 (all electronic). Either side may be wrong.", "In PBE0-D3(BJ), Rh(chd) keeps 1 stray imaginary mode, of up to 51i cm⁻¹, which pushing the atoms that way didn't remove.", "In ωB97M-V the triplet of Rh(cyclo[CH2CHCHCHCHCH]) is only 18 kJ/mol higher, which is too little to be sure of its spin."]}, "run_times": ["search over shapes, conformers and spins, with the learned potential OrbMol-v2, 2 runs (27 to 28 atoms): 99 to 141 s each on 16 vCPUs (AMD EPYC, Intel Xeon).", "rev-vdW-DF2 relaxations and vibrations in plane waves, in the DFT code (28 atoms): 1,995 s on 16 vCPUs (AMD EPYC).", "single points in four functionals in plane waves, in the DFT code, 5 runs (27 to 28 atoms): 99 to 177 s each on 16 vCPUs (AMD EPYC).", "PBE0-D3(BJ) relaxations and vibrations, in the DFT code, 2 runs (27 to 28 atoms): 373 to 1,170 s each on 16 vCPUs (AMD EPYC).", "single points in four functionals, with PBE0's charges and bond orders, in the DFT code, 4 runs (27 to 28 atoms): 142 to 837 s each on 16 vCPUs (AMD EPYC).", "survey of the ways to fall apart, with the learned potential OrbMol-v2 (28 atoms): 71 s on 16 vCPUs (Intel Xeon).", "PBE0 single points without and with spin–orbit coupling, in the DFT code, 4 runs (27 to 28 atoms): 52 to 126 s each on 8 vCPUs (AMD EPYC).", "CCSD(T) in a triple-zeta basis, and MP2 in a quadruple-zeta one, in the DFT code, 4 runs (27 to 28 atoms): 74 to 245 s each on one H200.", "search over shapes, conformers and spins, with the learned potential OrbMol-v2, 7 runs (13 to 15 atoms): 15 to 81 s each on 4 vCPUs (AMD EPYC).", "PBE0-D3(BJ) relaxations and vibrations, in the DFT code, 3 runs (14 to 15 atoms): 396 to 504 s each on 8 vCPUs (AMD EPYC).", "single points in four functionals, with PBE0's charges and bond orders, in the DFT code, 5 runs (14 to 15 atoms): 189 to 525 s each on 8 vCPUs (AMD EPYC).", "PBE0 single points without and with spin–orbit coupling, in the DFT code, 8 runs (1 to 15 atoms): 4 to 204 s each on 4 vCPUs (AMD EPYC).", "CCSD(T) in a triple-zeta basis, and MP2 in a quadruple-zeta one, in the DFT code, 6 runs (13 to 14 atoms): 28 to 1,715 s each on 16 vCPUs (AMD EPYC).", "single points in four functionals in plane waves, in the DFT code, 8 runs (1 to 15 atoms): 71 to 149 s each on 8 vCPUs (AMD EPYC).", "PBE0-D3(BJ) relaxations and vibrations, in the DFT code, 5 runs (1 to 14 atoms): 3 to 66 s each on 4 vCPUs (AMD EPYC).", "single points in four functionals, with PBE0's charges and bond orders, in the DFT code, 5 runs (1 to 14 atoms): 4 to 66 s each on 4 vCPUs (AMD EPYC).", "CCSD(T) in a triple-zeta basis, and MP2 in a quadruple-zeta one, in the DFT code, in which at least one calculation stopped for want of memory (15 atoms): 463 s on 16 vCPUs (AMD EPYC).", "CCSD(T) in a triple-zeta basis, and MP2 in a quadruple-zeta one, in the DFT code (15 atoms): 838 s on 32 vCPUs (AMD EPYC).", "CCSD(T) in a triple-zeta basis, and MP2 in a quadruple-zeta one, in the DFT code (1 atoms): 2 s on 4 vCPUs (AMD EPYC).", "search for a saddle point, with the learned potential OrbMol-v2, 2 runs (28 atoms): 247 to 312 s each on 16 vCPUs (AMD EPYC, Intel Xeon).", "PBE0-D3(BJ) saddle search and vibrations, in the DFT code, 2 runs (28 atoms): 844 to 874 s each on 16 vCPUs (AMD EPYC)."]}